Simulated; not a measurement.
{"material": "Fm-3m NiSi₂(110) on P6₃/mmc Nb₂AlC(0001)", "family": "joints between two conductors", "design": {"substrate": "Nb2AlC", "film": "NiSi2", "fit": 1}, "method": "One abrupt interface between two stoichiometric slabs in vacuum, at 0 K, with the film strained to the substrate. Indices are on the axes of each space group's standard setting. Each crystal was relaxed beforehand in r²SCAN+rVV10 in VASP. The learned potential PET-MAD ranked its faces and endings, and with D3 chose the arrangement, and but for magnetic metals and some other magnets set the film's thinning and inner displacements and each slab's far face, which DFT holds as they are. r²SCAN+rVV10 in our DFT code (PAW, 480 eV, dipole correction) relaxed up to 6 Å on each side of the interface, and the same atoms of each slab alone, for up to three pairs of endings. The values are those of the pair with the highest work of separation less the cost of its two cuts, which is the potential's less what the bare slabs gain in DFT.", "check_against_measurements": {"summary": "The works were compared with published values for 30 pairs. The 6 pairs of solid elements, whose values rest on estimated surface energies, were 0.27 J/m² off (root mean square), but the 24 of a metal on a carbide, nitride or boride, mostly measured as liquid drops and then raised by 28% (the median by which the solid metals' calculated surface energies exceed their liquids' measured surface tensions), were 1.3 J/m² too high on average, and their differences hardly beat predicting none (1.15 against 1.26 J/m²). The work functions of 41 faces, nearly all of elements, were 0.31 eV off, and 0.11 eV too low on average. Works between other compounds, and the distance, are unchecked. About a fifth of the library was added after this comparison: most of its magnets, ordered alloys and semimetals, every crystal of over 24 atoms, and those with Pr, Nd or a noble gas.", "properties": {"work of separation": {"bar": "missed, with an error in a change of 1.18 J/m², against a bar of 0.45 and 1.44 for predicting no change", "least_change_taken_as_resolved": "1.45 J/m²"}, "contact potential": {"bar": "missed, with an error in a change of 0.41 eV, against a bar of 0.30 and 0.82 for predicting no change", "least_change_taken_as_resolved": "0.45 eV"}}}, "warnings": ["Nothing tests how far the two crystals would react in time, or whether this interface could be grown. Other faces, endings or oxygen contents can give very different values."], "substrate": {"formula": "Nb2AlC", "space_group": "P6_3/mmc", "lattice_lengths_A": [3.097, 3.097, 13.922], "face": "(0001)", "cells_in_the_ending": 1, "outer_planes_before_relaxing": "Nb, C at 1.3 Å, Nb at 2.5 Å", "on_the_relaxed_bare_face": "each element's outermost atom lies at a depth of 0.0 Å for Nb, 1.2 Å for C and 4.7 Å for Al", "bare_work_function_eV": 4.81}, "film": {"formula": "NiSi2", "space_group": "Fm-3m", "lattice_lengths_A": [5.375, 5.375, 5.375], "face": "(110)", "cells_in_the_ending": 1, "outer_planes_before_relaxing": "NiSi₂, NiSi₂ at 1.9 Å", "on_the_relaxed_bare_face": "each element's outermost atom lies at a depth of 0.0 Å for Si and 0.1 Å for Ni", "note": "The lattice lengths are the unstrained crystal's, and the bare levels the strained film's.", "bare_work_function_eV": 4.72}, "fit": "4 cells of NiSi₂(110) on 10 of Nb₂AlC(0001), with [001] along [1-100], in 83.0 Å² and 164 atoms; the film is strained by +1.8% and −0.2% in the plane and −0.3% along its normal", "values": {"work_of_separation_J_per_m2": 4.43, "shortest_distance_across_A": 2.51, "contact_potential_eV": -0.08}, "standard_errors": {}, "definitions": {"work_of_separation_J_per_m2": "The energy to part the interface into two relaxed slabs, with the film still strained.", "shortest_distance_across_A": "The shortest distance between an atom of the substrate and one of the film.", "contact_potential_eV": "The film's work function less the substrate's, on the bare faces that join."}, "search": ["the learned potential PET-MAD, with D3's dispersion, relaxed 32 placings of 2 pairs of endings, and has a work of separation of 4.71 J/m² for this one", "Nb₂AlC ends, before relaxing and in one cell of its face, in Nb, C at 1.3 Å, Nb at 2.5 Å", "NiSi₂ ends, before relaxing and in one cell of its face, in NiSi₂, NiSi₂ at 1.9 Å"], "other_endings": [], "bonding": "shortest distance across 2.51 Å (Ni–Nb, the film's atom first); contacts within 1.17 times their covalent radii and 0.7 Å of both atoms' shortest: Ni–Nb 8.4 per nm² at 2.51–3.11 Å, Si–Nb 28.9 per nm² at 2.62–3.15 Å", "structure": {"cell_A": [[0.0, 5.363, 0.0], [-15.483, 0.0, 0.0], [0.0, 0.0, 38.4]], "symbols": "Al Nb C Nb Al Nb C Nb Al Nb C Nb Al Nb C Nb Al Nb C Nb Al Nb C Nb Al Nb C Nb Al Nb C Nb Al Nb C Nb Al Nb C Nb Al Nb C Nb Al Nb C Nb Al Nb C Nb Al Nb C Nb Al Nb C Nb Al Nb C Nb Al Nb C Nb Al Nb C Nb Al Nb C Nb Al Nb C Nb Ni Si Si Ni Si Si Ni Si Si Ni Si Si Ni Si Si Ni Si Si Ni Si Si Ni Si Si Ni Si Si Ni Si Si Ni Si Si Ni Si Si Ni Si Si Ni Si Si Ni Si Si Ni Si Si Ni Si Si Ni Si Si Ni Si Si Ni Si Si Ni Si Si Ni Si Si Ni Si Si Ni Si Si Ni Si Si Ni Si Si Ni Si Si Ni Si Si", "substrate_atoms": 80, "positions_from_the_learned_potential_A": [[-12.38, 1.79, 6.59], [-10.84, 0.89, 8.8], [-12.39, 0.0, 10.04], [-12.39, 1.79, 11.29], [-10.84, 0.89, 13.52], [-12.4, 1.79, 15.8], [-12.39, 0.04, 17.07], [-10.85, 0.9, 18.31], [-13.93, 4.47, 6.59], [-12.39, 3.57, 8.8], [-13.94, 2.68, 10.04], [-13.93, 4.47, 11.29], [-12.39, 3.58, 13.52], [-13.93, 4.48, 15.83], [-13.93, 2.67, 17.09], [-12.33, 3.58, 18.26], [-9.29, 1.79, 6.59], [-7.74, 0.89, 8.8], [-9.29, 0.0, 10.04], [-9.29, 1.79, 11.29], [-7.74, 0.89, 13.52], [-9.31, 1.77, 15.73], [-9.3, 0.0, 16.97], [-7.75, 0.88, 18.14], [-10.83, 4.47, 6.59], [-9.29, 3.57, 8.8], [-10.84, 2.68, 10.04], [-10.84, 4.47, 11.29], [-9.29, 3.58, 13.52], [-10.85, 4.48, 15.77], [-10.82, 2.66, 17.01], [-9.22, 3.57, 18.15], [-6.19, 1.79, 6.59], [-4.65, 0.89, 8.8], [-6.19, 0.0, 10.04], [-6.19, 1.79, 11.29], [-4.64, 0.89, 13.52], [-6.19, 1.79, 15.73], [-6.19, 5.33, 16.96], [-4.62, 0.88, 18.14], [-7.74, 4.47, 6.59], [-6.19, 3.57, 8.8], [-7.74, 2.68, 10.04], [-7.74, 4.47, 11.29], [-6.19, 3.58, 13.52], [-7.73, 4.46, 15.71], [-7.71, 2.69, 16.93], [-6.19, 3.58, 18.3], [-3.09, 1.79, 6.59], [-1.55, 0.89, 8.8], [-3.1, 0.0, 10.04], [-3.1, 1.79, 11.29], [-1.55, 0.89, 13.52], [-3.07, 1.78, 15.73], [-3.08, 0.0, 16.97], [-1.53, 0.9, 18.31], [-4.64, 4.47, 6.59], [-3.1, 3.57, 8.8], [-4.65, 2.68, 10.04], [-4.64, 4.47, 11.29], [-3.1, 3.58, 13.52], [-4.65, 4.46, 15.71], [-4.67, 2.69, 16.93], [-3.17, 3.57, 18.14], [-15.48, 1.79, 6.59], [-13.94, 0.89, 8.8], [-0.0, 0.0, 10.04], [-0.0, 1.79, 11.29], [-13.93, 0.89, 13.52], [-15.46, 1.79, 15.8], [-15.48, 0.04, 17.07], [-13.93, 0.93, 18.39], [-1.54, 4.47, 6.59], [-0.0, 3.57, 8.8], [-1.55, 2.68, 10.04], [-1.55, 4.47, 11.29], [-0.0, 3.58, 13.52], [-1.53, 4.48, 15.77], [-1.56, 2.66, 17.01], [-0.06, 3.58, 18.26], [-10.06, 3.45, 31.7], [-12.0, 4.86, 31.81], [-12.0, 2.05, 31.81], [-12.0, 0.77, 29.77], [-10.06, 2.09, 29.93], [-10.06, 4.82, 29.93], [-10.07, 3.45, 27.99], [-12.0, 4.76, 27.98], [-12.0, 2.14, 27.98], [-12.0, 0.77, 26.11], [-10.07, 2.1, 26.11], [-10.07, 4.8, 26.11], [-10.07, 3.45, 24.24], [-12.0, 4.77, 24.24], [-12.0, 2.14, 24.24], [-12.05, 0.78, 22.4], [-10.1, 2.11, 22.32], [-10.11, 4.79, 22.31], [-10.22, 3.44, 20.48], [-12.03, 4.93, 20.44], [-12.08, 2.04, 20.42], [-13.93, 3.45, 31.7], [-0.38, 4.86, 31.81], [-0.38, 2.05, 31.81], [-0.39, 0.77, 29.77], [-13.93, 2.09, 29.93], [-13.93, 4.82, 29.93], [-13.94, 3.45, 27.99], [-0.39, 4.76, 27.98], [-0.39, 2.14, 27.98], [-0.39, 0.77, 26.11], [-13.94, 2.1, 26.11], [-13.94, 4.8, 26.11], [-13.94, 3.46, 24.26], [-0.39, 4.78, 24.24], [-0.39, 2.14, 24.24], [-0.34, 0.78, 22.4], [-13.93, 2.14, 22.35], [-13.93, 4.79, 22.35], [-13.93, 3.47, 20.48], [-0.35, 4.93, 20.44], [-0.3, 2.04, 20.42], [-2.32, 3.45, 31.7], [-4.25, 4.86, 31.81], [-4.25, 2.05, 31.81], [-4.26, 0.77, 29.77], [-2.32, 2.09, 29.93], [-2.32, 4.82, 29.93], [-2.32, 3.45, 27.99], [-4.26, 4.76, 27.98], [-4.26, 2.14, 27.98], [-4.26, 0.77, 26.11], [-2.32, 2.1, 26.11], [-2.32, 4.8, 26.11], [-2.32, 3.45, 24.24], [-4.25, 4.77, 24.22], [-4.24, 2.12, 24.21], [-4.19, 0.75, 22.31], [-2.29, 2.11, 22.32], [-2.28, 4.79, 22.31], [-2.16, 3.44, 20.48], [-4.33, 4.77, 20.32], [-4.25, 2.18, 20.36], [-6.19, 3.45, 31.7], [-8.13, 4.86, 31.81], [-8.12, 2.05, 31.81], [-8.13, 0.77, 29.77], [-6.19, 2.09, 29.93], [-6.19, 4.82, 29.93], [-6.2, 3.45, 27.99], [-8.13, 4.76, 27.98], [-8.13, 2.14, 27.98], [-8.13, 0.77, 26.11], [-6.2, 2.1, 26.11], [-6.2, 4.8, 26.11], [-6.2, 3.44, 24.27], [-8.14, 4.77, 24.22], [-8.15, 2.12, 24.21], [-8.2, 0.75, 22.31], [-6.2, 2.01, 22.43], [-6.2, 4.86, 22.42], [-6.19, 3.42, 20.79], [-8.05, 4.77, 20.32], [-8.14, 2.18, 20.36]], "relaxed_positions_A": [[-12.38, 1.79, 6.59], [-10.84, 0.89, 8.8], [-12.39, 0.0, 10.04], [-12.39, 1.79, 11.29], [-10.84, 0.89, 13.52], [-12.4, 1.77, 15.8], [-12.39, 0.0, 17.05], [-10.87, 0.85, 18.32], [-13.93, 4.47, 6.59], [-12.39, 3.57, 8.8], [-13.94, 2.68, 10.04], [-13.93, 4.47, 11.29], [-12.39, 3.58, 13.52], [-13.93, 4.45, 15.82], [-13.93, 2.64, 17.09], [-12.35, 3.54, 18.28], [-9.29, 1.79, 6.59], [-7.74, 0.89, 8.8], [-9.29, 0.0, 10.04], [-9.29, 1.79, 11.29], [-7.74, 0.89, 13.52], [-9.3, 1.76, 15.74], [-9.3, -0.02, 16.98], [-7.76, 0.87, 18.16], [-10.83, 4.47, 6.59], [-9.29, 3.57, 8.8], [-10.84, 2.68, 10.04], [-10.84, 4.47, 11.29], [-9.29, 3.58, 13.52], [-10.85, 4.45, 15.77], [-10.84, 2.64, 17.03], [-9.24, 3.54, 18.16], [-6.19, 1.79, 6.59], [-4.65, 0.89, 8.8], [-6.19, 0.0, 10.04], [-6.19, 1.79, 11.29], [-4.64, 0.89, 13.52], [-6.19, 1.76, 15.73], [-6.19, 5.32, 17.0], [-4.62, 0.87, 18.16], [-7.74, 4.47, 6.59], [-6.19, 3.57, 8.8], [-7.74, 2.68, 10.04], [-7.74, 4.47, 11.29], [-6.19, 3.58, 13.52], [-7.73, 4.45, 15.72], [-7.73, 2.67, 16.93], [-6.19, 3.52, 18.29], [-3.09, 1.79, 6.59], [-1.55, 0.89, 8.8], [-3.1, 0.0, 10.04], [-3.1, 1.79, 11.29], [-1.55, 0.89, 13.52], [-3.08, 1.76, 15.74], [-3.09, -0.02, 16.98], [-1.52, 0.85, 18.32], [-4.64, 4.47, 6.59], [-3.1, 3.57, 8.8], [-4.65, 2.68, 10.04], [-4.64, 4.47, 11.29], [-3.1, 3.58, 13.52], [-4.66, 4.45, 15.72], [-4.65, 2.67, 16.93], [-3.15, 3.54, 18.16], [-15.48, 1.79, 6.59], [-13.94, 0.89, 8.8], [-0.0, 0.0, 10.04], [0.0, 1.79, 11.29], [-13.93, 0.89, 13.52], [-15.47, 1.77, 15.8], [-15.48, 0.0, 17.05], [-13.93, 0.85, 18.4], [-1.54, 4.47, 6.59], [-0.0, 3.57, 8.8], [-1.55, 2.68, 10.04], [-1.55, 4.47, 11.29], [0.0, 3.58, 13.52], [-1.53, 4.45, 15.77], [-1.55, 2.64, 17.03], [-0.03, 3.54, 18.28], [-10.06, 3.59, 31.8], [-11.99, 4.99, 31.91], [-11.99, 2.18, 31.91], [-12.0, 0.91, 29.87], [-10.06, 2.22, 30.02], [-10.06, 4.95, 30.02], [-10.06, 3.59, 28.09], [-12.0, 4.9, 28.08], [-12.0, 2.27, 28.08], [-12.0, 0.9, 26.21], [-10.06, 2.23, 26.21], [-10.06, 4.94, 26.21], [-10.07, 3.58, 24.33], [-12.0, 4.91, 24.32], [-12.0, 2.26, 24.32], [-12.04, 0.91, 22.46], [-10.1, 2.25, 22.37], [-10.1, 4.93, 22.38], [-10.22, 3.61, 20.54], [-12.07, 5.02, 20.48], [-12.06, 2.11, 20.45], [-13.93, 3.59, 31.8], [-0.38, 4.99, 31.91], [-0.38, 2.18, 31.91], [-0.39, 0.91, 29.87], [-13.93, 2.22, 30.02], [-13.93, 4.95, 30.02], [-13.94, 3.59, 28.09], [-0.39, 4.9, 28.08], [-0.39, 2.27, 28.08], [-0.39, 0.9, 26.21], [-13.94, 2.23, 26.21], [-13.94, 4.94, 26.21], [-13.94, 3.59, 24.35], [-0.39, 4.91, 24.32], [-0.38, 2.26, 24.32], [-0.34, 0.91, 22.46], [-13.94, 2.27, 22.43], [-13.94, 4.9, 22.42], [-13.93, 3.57, 20.54], [-0.32, 5.02, 20.48], [-0.33, 2.11, 20.45], [-2.32, 3.59, 31.8], [-4.25, 4.99, 31.91], [-4.25, 2.18, 31.91], [-4.26, 0.91, 29.87], [-2.32, 2.22, 30.02], [-2.32, 4.95, 30.02], [-2.32, 3.59, 28.09], [-4.26, 4.9, 28.08], [-4.26, 2.27, 28.08], [-4.26, 0.9, 26.21], [-2.32, 2.23, 26.21], [-2.32, 4.94, 26.21], [-2.32, 3.58, 24.33], [-4.24, 4.93, 24.28], [-4.24, 2.24, 24.28], [-4.21, 0.91, 22.36], [-2.29, 2.25, 22.37], [-2.29, 4.93, 22.38], [-2.17, 3.61, 20.54], [-4.25, 4.86, 20.37], [-4.28, 2.28, 20.36], [-6.19, 3.59, 31.8], [-8.12, 4.99, 31.91], [-8.12, 2.18, 31.91], [-8.13, 0.91, 29.87], [-6.19, 2.22, 30.02], [-6.19, 4.95, 30.02], [-6.19, 3.59, 28.09], [-8.13, 4.9, 28.08], [-8.13, 2.27, 28.08], [-8.13, 0.9, 26.21], [-6.19, 2.23, 26.21], [-6.19, 4.94, 26.21], [-6.19, 3.58, 24.37], [-8.15, 4.93, 24.28], [-8.14, 2.24, 24.28], [-8.18, 0.91, 22.36], [-6.19, 2.21, 22.48], [-6.19, 4.98, 22.5], [-6.19, 3.62, 20.81], [-8.14, 4.86, 20.37], [-8.11, 2.28, 20.36]], "largest_force_eV_per_A": 0.046}, "run_times": ["structure search with the learned potential PET-MAD and D3 (164 atoms): 231 s on 16 vCPUs (AMD EPYC).", "r²SCAN+rVV10 relaxation of a slab in our DFT code, 3 runs (80 to 164 atoms): 125 to 928 s each on 16 vCPUs (Intel Xeon).", "r²SCAN+rVV10 single point of a slab in our DFT code, 3 runs (80 to 164 atoms): 85 to 750 s each on 16 vCPUs (Intel Xeon)."]}